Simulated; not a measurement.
{"formula": "Sr2PuO5", "space_group": "C2/c", "property": "magnetic ordering temperature, exchange couplings and magnons", "method": {"name": "r²SCAN+U (U = 1 eV on Pu) fit to collinear orders' energies, with a classical Monte Carlo", "program": "The DFT code and UppASD 6.0.2", "known_error": "Our tests had too few crystals with such spins to give its error."}, "notes": ["These values belong to the calculated collinear order, which may well not be the real one, and another order would have others.", "The couplings are from the energies of collinear orders, with the relaxed crystal held. 16 runs were made, in cells of up to 32 atoms. The k-meshes have 18 to 36 points.", "The Curie–Weiss temperature is much rougher than an ordering temperature, and can have the wrong sign where couplings compete.", "With the same couplings, quantum spins S would have mean-field and Curie–Weiss temperatures (S + 1)/S times as large as these classical ones.", "With a U the couplings and magnons may still be too strong. Classical spins order too low, which can hide that in the temperature.", "The remaining notes are on the crystal's structure and ground state.", "With spin–orbit coupling a gap in r²SCAN+U is usually too narrow, so it needn't be nearer the real one than the gap without.", "r²SCAN+U can choose the wrong magnetic order, or give one to a crystal that really has none."], "caution": "Some of these results are doubtful; see the notes after them.", "values": {"neel_temperature_K": null}, "structure": {"cell": {"a": 11.717, "b": 5.67, "c": 8.172, "beta": 109.42}, "sites": [["Sr", "8f", 0.1687, 0.4605, 0.3333], ["Pu", "4a", 0, 0, 0], ["O", "4e", 0, 0.1487, 0.25], ["O", "8f", 0.1316, 0.2202, 0.0257], ["O", "8f", 0.1366, 0.2464, 0.6016]], "relaxed_in": "r²SCAN+U (U = 1 eV on Pu)", "starting_structure": "a calculated one from the Alexandria database"}, "ground_state": {"method": "r²SCAN+U", "program": "dft", "energy_above_hull_meV_per_atom": 0, "magnetic_order": "antiferromagnetic"}, "notes_on_the_results": {"notes": ["Because of the f moments of Pu, none of the figures below is given as a value.", "They are fitted to E = −Σ J e·e over pairs of unit vectors, so a positive J favours parallel spins. There are 7 couplings, out to 8.2 Å, which take in those of longer bonds. The fit misses the energies by 0.00 meV per spin, where those energies span 9.6 meV per spin. The spins are Pu 2.0 μB, by the orders' net moments. Spin–orbit coupling is left out, and the functional describes the f moments of Pu badly, so what follows may be far from the truth.", "The chief couplings in meV, each with the first atom's number of such neighbours and how their spins lie: Pu–Pu +4.36 (2 at 4.09 Å, parallel), −0.31 (2 at 5.67 Å, opposed), −0.33 (2 at 6.51 Å, half opposed), +0.04 (2 at 6.51 Å, half opposed), +0.01 (4 at 6.57 Å, half opposed), 0.00 (4 at 6.99 Å, opposed), +0.14 (2 at 8.17 Å, parallel).", "All of one atom's couplings add up to: Pu +9.62 meV. In such a sum each counts as positive where it favours this order. In the model, parallel spins lie 0.87 meV per spin above this order, with the structure held.", "Cooled in UppASD, the model ends in a spiral or canted state, 0.03 meV per spin below this order. That gain is 0.6% of the cooled state's energy. In that state the Pu–Pu pairs at 6.51 Å that are parallel in this order have a mean cosine of −0.22, and the Pu–Pu pairs at 6.51 Å that are opposed in this order have a mean cosine of −0.22.", "In a classical Monte Carlo (UppASD) the cooled state orders at 10 K, against 37 K in mean field. That state isn't the collinear order that was calculated, but is nearly level with it and has no net moment either. In one direction its order has next to no stiffness, since its layers or chains are hardly coupled or since couplings cancel, and a lone layer or chain of such spins never quite orders. So the Monte Carlo's figure is only an estimate: the temperature at which the order spreads across the finite sample that was simulated, or across one of its layers. Whether and where the real crystal orders would depend on its anisotropy and on quantum fluctuations, which are left out. The Curie–Weiss temperature is +30 K for these classical spins.", "The remaining notes are on the crystal's structure and ground state.", "The ground state's moments on plutonium are the spins alone, without the orbital moments that spin–orbit coupling brings. The real moments on plutonium, and their order, may be quite different, or they may vanish.", "The ground state's band edges weren't searched for again with spin–orbit coupling, so its gap with that may be too wide."]}, "run_times": {"this_property": ["r²SCAN+U single point, 14 runs (32 atoms, spin-polarised): from 30 s to 2.3 min (both of those: 24 k-points) on 16 vCPUs, summing to 17 min.", "r²SCAN+U single point, 2 runs (16 atoms, 36 k-points, spin-polarised): 70 s each on 4 vCPUs (Intel Xeon).", "UppASD, classical Heisenberg Monte Carlo temperature scan with the model's ground state (4 spins and 36 couplings per cell, supercells of some thousands of spins): 33 s on 16 vCPUs (AMD EPYC).", "Together these used 4.9 vCPU-hours."]}}